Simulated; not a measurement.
{"fragment": "H2O2", "formula": "H2O2", "covered_by": "CH2CHCH2*, 3 in the cell, or 2.9 a nm²", "face": "Ir(111)", "about": "Part of a network of reactions for the thermal atomic layer deposition of Ir on itself. The slab was cut from the crystal at rev-vdW-DF2's lattice (a = 3.859 Å), and is 11.1 Å thick, with its lowest 67% of atoms held. In rev-vdW-DF2's tests of this slab with Cl, CO and an adatom, a finer k-mesh than the energies' moved an energy of adsorption by up to 0.02 eV (1.0%), a wider cell (where the site was the same) by 0.05 eV (2.3%), and more held layers by 0.06 eV (2.9%), where the percentages are of those energies' mean size.", "method": "Plane-wave PAW DFT in our DFT code. rev-vdW-DF2 made the structures and vibrations, from starts that learned potentials proposed, and r²SCAN+rVV10, optB88-vdW and RPBE are single points on those structures. optB88-vdW is close kin to rev-vdW-DF2, so their agreement shows little. RPBE has no dispersion, so it binds large fragments too weakly, to the slab and to each other. A star marks what is adsorbed. Energies are electronic, with no zero-point energy unless they say so. PET-MAD ran with D3 dispersion. The slab is Ir96, with its lowest 64 atoms held, in a cell of 1.03 nm² by 27.5 Å, with a dipole correction. Its k-mesh is 2×2 shifted for structures and 3×3 shifted for energies, which are extrapolated from a Gaussian smearing of 0.2 eV. Each energy had a search for lower electronic states. rev-vdW-DF2's also tested for a magnet, and the other methods have spin only where it found one. In a bond or a structure the slab's atoms are marked (s) and the layer's (l), and z is from the slab's highest atom under the layer alone. Atoms count as bonded within 1.22 times the sum of their covalent radii plus 0.1 Å, and hollows of different stacking aren't told apart. Wavenumbers are with the slab held still, so by the reduced mass the stretch of a bond to one of its atoms is too low, by up to about half where that atom is much the lighter. The layer is held still too, so the stretch of a heavy atom's bond to one of its light atoms can be several times too low. The layer's copies are spectators, and whatever the equation names is added to them. Every structure has that same count, which stay whole on the slab but are arranged anew, and its energy is taken against the layer alone, as its own search arranged it, which needn't be the lowest way. What is added can squeeze the spectators into the rest of a small cell, which can cost more than on a wide face at this coverage. Only a metal atom that is added, bare or in a complex, may bond to spectators, and not if one of its ligands is their like. Any other bond to one counts as another species, and so as another step. Whether such a layer would form, or last at a process's temperature, isn't tested here.", "the_layer_alone_in_rev-vdW-DF2": {"copies_by_their_bonds": {"C to 1 Ir (×3)": 3}}, "known_errors": ["Against 9 binding energies of H, O and small molecules on Ru, Rh and Ir, derived from measurements, the mean absolute error was 0.33 eV (29% of the mean size) in rev-vdW-DF2, 0.49 (43%) in r²SCAN+rVV10, 0.33 (29%) in optB88-vdW and 0.29 (25%) in RPBE. In rev-vdW-DF2, all of them were too strong. RPBE's error is mostly that of NH₃ and two alkanes, which it binds too weakly or not at all. In rev-vdW-DF2, 7 differences between them of over 0.2 eV (0.61 on average) were 25% off, and 100% had the right sign. So rev-vdW-DF2 missed our pass mark (0.2 eV and 25%, with differences under 50% off and 85% right in sign). Trends between faces are barely tested. No measured case had a halogen, a precursor or a large ligand, or was on Mo or a compound.", "That check is of clean faces. Among spectators only two values were checked, water's binding among O on Ru and CO's barrier to burning among O on Rh (with 0.44 of a layer, against the measured 0.5), and the mean absolute error was 0.18 eV (20% of the mean size) in rev-vdW-DF2, 0.33 (37%) in r²SCAN+rVV10, 0.18 (21%) in optB88-vdW and 0.27 (30%) in RPBE. These are too few for a pass.", "A lower arrangement may exist. A fragment that is no step's reactant has seldom had such a start.", "Of 161 random states and tops on covered faces, a search twice as long from another seed found one lower by over 0.1 eV for 29 (18%), by 1.12 eV at most, and only a higher one for 25. It found one for 1 of the 2 that had none.", "In 14 random cases with no spin in the narrower cells, VASP's r²SCAN+rVV10 gave the saddles' heights over their two ends within 0.008 eV of this program's on average (1.0% of their mean size), and 0.04 eV at worst."], "search": "The learned potential PET-MAD relaxed 72 starts, and then 48 changes to the lowest. Another learned potential relaxed the lowest again. DFT relaxed 5 of the proposed structures.", "reaction": "H2O2(g) → H2O2*", "its_energy_eV": {"covered": {"rev-vdW-DF2": -0.58, "r²SCAN+rVV10": -0.71, "optB88-vdW": -0.63, "RPBE": 0.09, "range": "0.80 eV, 159% of their mean size (0.13 eV without RPBE)", "signs": "differ, but only by RPBE's"}, "clean": {"rev-vdW-DF2": -0.66, "r²SCAN+rVV10": -0.84, "optB88-vdW": -0.66, "RPBE": -0.08}}, "rise_from_the_clean_face_eV": {"rev-vdW-DF2": 0.08, "r²SCAN+rVV10": 0.13, "optB88-vdW": 0.04, "RPBE": 0.17, "range": "0.13 eV, 124% of their mean size (0.09 eV without RPBE)", "signs": "agree"}, "in_rev-vdW-DF2": {"bonded": "no bond to the slab", "bonded_on_the_clean_face": "O to 1 Ir", "bonds_to_the_slab_Å": "none, and the nearest contact is 2.61 Å", "own_bonds_Å": {"O1–H2": 1.0, "O1–O3": 1.46, "O3–H4": 1.0}, "bader_charge_e": -0.1, "bader_charges_e": {"O1": -0.56, "H2": 0.52, "O3": -0.56, "H4": 0.51}, "work_function_eV": {"the_layer_alone": 4.14, "with_it": 4.72}, "wavenumbers_cm-1": "54 82 102 138 159 356 497 883 1320 1376 3162 3229", "to_the_nearest_spectators_Å": ["O3–H(l) 2.25", "O1–H(l) 2.37", "O1–C(l) 3.27"], "structure_Å": "O1 0.00 0.00 2.81; H2 -0.65 -0.01 2.05; O3 0.38 -1.40 2.90; H4 0.85 -1.54 2.03; H(l) -1.12 -2.94 2.23; H(l) 2.29 0.51 2.50; C(l) -0.89 3.03 1.96"}, "notes": ["H2O2* is bound differently on the clean face (O to 1 Ir), so the two faces' values are of unlike states."], "run_times": ["a search for a fragment's layers with the learned potential PET-MAD (152 atoms): 3,305 s on 16 vCPUs (AMD EPYC).", "anneals by molecular dynamics, and relaxations with a learned potential, and not DFT (120 atoms): 92 s on one shared H100.", "relaxations with a learned potential, and not DFT, 2 runs (120 to 124 atoms): 2 s each on one shared H100.", "rev-vdW-DF2 relaxation of a slab in our DFT code, 10 runs (120 to 124 atoms): 122 to 313 s each on 16 vCPUs (AMD EPYC, Intel Xeon).", "rev-vdW-DF2 single point on a slab in our DFT code, with a search for lower electronic states, 5 runs (120 to 124 atoms): 62 to 589 s each on 16 vCPUs (AMD EPYC).", "a search for a fragment's poses with the learned potential PET-MAD (100 atoms): 318 s on 16 vCPUs (AMD EPYC).", "a search for a fragment's poses among spectators with the learned potential PET-MAD (124 atoms): 429 s on 16 vCPUs (AMD EPYC).", "r²SCAN+rVV10 single point on a slab in our DFT code, with a search for lower electronic states, 2 runs (120 to 124 atoms): 332 to 702 s each on 16 vCPUs (AMD EPYC, Intel Xeon).", "optB88-vdW single point on a slab in our DFT code, with a search for lower electronic states, 2 runs (120 to 124 atoms): 81 to 210 s each on 16 vCPUs (AMD EPYC, Intel Xeon).", "RPBE single point on a slab in our DFT code, with a search for lower electronic states, 2 runs (120 to 124 atoms): 95 to 110 s each on 16 vCPUs (AMD EPYC, Intel Xeon).", "rev-vdW-DF2 force constants of an adsorbate by finite differences in our DFT code (124 atoms): 1,142 s on 16 vCPUs (Intel Xeon)."]}